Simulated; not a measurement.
{"formula": "MnPtHfO6", "space_group": "P4_2nm", "property": "Bader charges", "method": {"name": "r²SCAN+U (U = 1.7 eV on Mn), with Bader's analysis of the density", "program": "our DFT code", "known_error": "In our tests on over 100 crystals, our DFT code's and VASP's mean charges of an element differed by 0.01 e in the median, and by about 0.3 e at most, in perchlorates, where our DFT code's match a calculation with all the electrons."}, "notes": ["A Bader charge is not an oxidation state: in a salt it's usually smaller, and in an alloy it also counts how the atoms share the space.", "Our own script averages the atoms' charges, and gives any maximum of the density on a bond between two like atoms of a non-metal or metalloid to those atoms.", "The values leave out spin–orbit coupling.", "The remaining notes are on the crystal's structure and ground state.", "In our tests on oxides, the gap in r²SCAN with a U missed measured ones by 0.5 eV on average, and was about as often too wide as too narrow.", "r²SCAN+U can choose the wrong magnetic order, or give one to a crystal that really has none."], "values": {"mean_charges_e": {"Mn": 2.05, "Pt": 1.71, "Hf": 2.74, "O": -1.08}, "mean_basin_volumes_Å3": {"Mn": 6.8, "Pt": 12.5, "Hf": 9.7, "O": 11.6}}, "structure": {"cell": {"a": 4.623, "c": 9.202}, "sites": [["Mn", "2a", 0, 0, 0], ["Pt", "2a", 0, 0, 0.3369], ["Hf", "2a", 0, 0, 0.6658], ["O", "4c", 0.1834, 0.1834, 0.1615], ["O", "4c", 0.1935, 0.1935, 0.8425], ["O", "4c", 0.208, 0.208, 0.5011]], "relaxed_in": "r²SCAN+U (U = 1.7 eV on Mn)", "starting_structure": "a calculated one from the Alexandria database"}, "ground_state": {"method": "r²SCAN+U", "program": "our DFT code", "energy_above_hull_meV_per_atom": 67, "magnetic_order": "antiferromagnetic"}, "run_times": {"this_property": ["Our DFT code, r²SCAN+U single point with Bader charges (36 atoms, 96 k-points, spin-polarised): 97 s on 16 vCPUs (AMD EPYC)."]}}